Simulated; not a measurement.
{"formula": "Tl3TaSe3S", "space_group": "R3m", "property": "Bader charges", "method": {"name": "r²SCAN+rVV10, with Bader's analysis of the density", "program": "our DFT code", "known_error": "In our tests on over 100 crystals, our DFT code's and VASP's mean charges of an element differed by 0.01 e in the median, and by about 0.3 e at most, in perchlorates, where our DFT code's match a calculation with all the electrons."}, "notes": ["A Bader charge is not an oxidation state: in a salt it's usually smaller, and in an alloy it also counts how the atoms share the space.", "Our own script averages the atoms' charges, and gives any maximum of the density on a bond between two like atoms of a non-metal or metalloid to those atoms.", "The values leave out spin–orbit coupling.", "The remaining notes are on the crystal's structure and ground state.", "The gap in r²SCAN+rVV10 is typically 20 to 30% too narrow, by our tests.", "With spin–orbit coupling a gap in r²SCAN+rVV10 is usually too narrow, so it needn't be nearer the real one than the gap without."], "values": {"mean_charges_e": {"Tl": 0.58, "Ta": 1.87, "Se": -0.88, "S": -0.94}, "mean_basin_volumes_Å3": {"Tl": 30.2, "Ta": 15.6, "Se": 34.1, "S": 30.8}}, "structure": {"cell": {"a": 11.182, "c": 6.631}, "sites": [["Tl", "9b", 0.1596, 0.8404, 0], ["Ta", "3a", 0, 0, 0.6434], ["Se", "9b", 0.1178, 0.8822, 0.5282], ["S", "3a", 0, 0, 0.9839]], "relaxed_in": "r²SCAN+rVV10", "starting_structure": "a calculated one from the Open Quantum Materials Database"}, "ground_state": {"method": "r²SCAN+rVV10", "program": "our DFT code", "energy_above_hull_meV_per_atom": 0, "magnetic_order": "none"}, "run_times": {"this_property": ["Our DFT code, r²SCAN+rVV10 single point with Bader charges (8 atoms, 6×6×6 k-mesh): 62 s on 4 vCPUs (Intel Xeon)."]}}